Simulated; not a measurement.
{"formula": "Sc3Ni2PdSn3", "space_group": "P-62m", "property": "Bader charges", "method": {"name": "r²SCAN, with Bader's analysis of the density", "program": "our DFT code", "known_error": "In our tests on over 100 crystals, our DFT code's and VASP's mean charges of an element differed by 0.01 e in the median, and by about 0.3 e at most, in perchlorates, where our DFT code's match a calculation with all the electrons."}, "notes": ["A Bader charge is not an oxidation state: in a salt it's usually smaller, and in an alloy it also counts how the atoms share the space.", "Our own script averages the atoms' charges, and gives any maximum of the density on a bond between two like atoms of a non-metal or metalloid to those atoms.", "Electrons between the atoms, as in an electride, count as an atom's unless the density has a maximum there.", "The values leave out spin–orbit coupling."], "values": {"mean_charges_e": {"Sc": 1.54, "Ni": -1.14, "Pd": -1.15, "Sn": -0.4}, "mean_basin_volumes_Å3": {"Sc": 11.5, "Ni": 19.9, "Pd": 20.2, "Sn": 23.5}}, "structure": {"cell": {"a": 7.274, "c": 3.599}, "sites": [["Sc", "3f", 0.396, 0, 0], ["Ni", "2d", "1/3", "2/3", 0.5], ["Pd", "1a", 0, 0, 0], ["Sn", "3g", 0.7179, 0, 0.5]], "relaxed_in": "r²SCAN", "starting_structure": "a calculated one from the Open Quantum Materials Database"}, "ground_state": {"method": "r²SCAN", "program": "our DFT code", "energy_above_hull_meV_per_atom": 45, "magnetic_order": "none"}, "run_times": {"this_property": ["Our DFT code, r²SCAN single point with Bader charges (9 atoms, 686 k-points): 28 s on 4 vCPUs (AMD EPYC)."]}}